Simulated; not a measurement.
{"series": "a molecule that passivates one dangling bond and frees an H atom (at H163, a dangling bond on Ga, backed by three N) in a stack of SiO₂ on GaN(1-100), by the molecule", "what_changes": "the molecule", "about": "These values are gathered from the members' own records, and the series may have further members that aren't given here. A pair of members is compared in the methods that have both. The methods disagree on it if two put it in opposite orders, each by more than any stated margin, and it's otherwise too close to tell if one is within that margin. Signs are counted likewise. A percentage is null where the mean size is within the margin. Agreement between methods doesn't show that they're right.", "quantities": [{"quantity": "the barrier from the start, in eV", "methods_and_checks": ["Plane-wave PAW DFT, with waves that fade out about a cutoff of 510 eV and end at 561, the one k-point (¼, ¼, ¼) and 0.01 eV of Gaussian smearing. A learned potential proposed each route, and r²SCAN and HSE06 each relaxed its ends and its elastic band, unless a member's note says otherwise. The other hybrids are single points on HSE06's path, and the other functionals on r²SCAN's. Each member has its own lowest route, so the partner atoms can differ, as well as what the series changes. A route has a start and an end. Each is this route's own local minimum, with the reactants or the products side by side, and their lowest form can lie well under it. A site alone was relaxed once from the clean stack's structure, with no search for lower forms. Against 10 measured activation energies of H₂'s reaction with dangling bonds and of the H's loss, with zero-point terms, HSE06 was 0.35 eV off on average (16% of their size). That missed our marks, but beat predicting no change between like cases. The others' mean misses were: HISS 0.36 eV (17%), r²SCAN 0.39 eV (18%). At the Si and Ge of a channel, its barriers counted from H₂ in the gas were on average 0.33 eV too low (21%), and its energies to free an H atom 0.48 eV too high (18%). Some of the measured barriers count from H₂ dissolved in the oxide, which could move that first error by 0.1 eV (6%) either way. Those are all in Si, SiGe, SiC or SiO₂, and no other material's, passivant's or step's energy was checked."], "members": [{"member": "HF", "note": "In HSE06 and r²SCAN the program warned that an end may lie above its minimum, which would make the barrier from it too low. In HSE06 the path passes a well of at least 0.27 eV, so it is more than one step, and only one of its tops was climbed. In r²SCAN the path passes a well of at least 0.50 eV, so it is more than one step, and only one of its tops was climbed.", "HSE06": 1.64, "HISS": 1.74, "LC-ωPBE": 1.79, "r²SCAN": 1.4, "r²SCAN+rVV10": 1.36, "RPBE": 1.6}, {"member": "H₂", "note": "In HSE06 and r²SCAN the program warned that the band's barrier is doubtful. In HSE06 and r²SCAN no point of the path is higher than its end, which stands for the top. In r²SCAN the end reacted as it relaxed, so it was relaxed again with H270–H271 held apart, at about a learned potential's distance. It is no minimum, and energies that count from it depend on that distance.", "HSE06": 1.2, "HISS": 1.08, "LC-ωPBE": 1.03, "r²SCAN": 1.22, "r²SCAN+rVV10": 1.2, "RPBE": 1.47}], "agreement": {"margin": 0.05, "all methods": {"on_each_member's_sign": {"agree": 2, "disagree": 0}, "on_each_pair's_order": {"agree": 1, "disagree": 0}}, "HISS against HSE06": {"on_each_member's_sign": {"agree": 2, "disagree": 0}, "on_each_pair's_order": {"agree": 1, "disagree": 0}, "mean_difference": -0.01, "mean_absolute_difference_as_percent_of_the_mean_size": 7.7, "mean_absolute_difference_in_changes_between_members_as_percent_of_their_mean_size": 50.0}, "LC-ωPBE against HSE06": {"on_each_member's_sign": {"agree": 2, "disagree": 0}, "on_each_pair's_order": {"agree": 1, "disagree": 0}, "mean_difference": -0.01, "mean_absolute_difference_as_percent_of_the_mean_size": 11.3, "mean_absolute_difference_in_changes_between_members_as_percent_of_their_mean_size": 72.7}, "r²SCAN against HSE06": {"on_each_member's_sign": {"agree": 2, "disagree": 0}, "on_each_pair's_order": {"agree": 1, "disagree": 0}, "mean_difference": -0.11, "mean_absolute_difference_as_percent_of_the_mean_size": 9.2, "mean_absolute_difference_in_changes_between_members_as_percent_of_their_mean_size": 59.1}, "r²SCAN+rVV10 against HSE06": {"on_each_member's_sign": {"agree": 2, "disagree": 0}, "on_each_pair's_order": {"agree": 1, "disagree": 0}, "mean_difference": -0.14, "mean_absolute_difference_as_percent_of_the_mean_size": 9.9, "mean_absolute_difference_in_changes_between_members_as_percent_of_their_mean_size": 63.6}, "RPBE against HSE06": {"on_each_member's_sign": {"agree": 2, "disagree": 0}, "on_each_pair's_order": {"agree": 1, "disagree": 0}, "mean_difference": 0.115, "mean_absolute_difference_as_percent_of_the_mean_size": 10.9, "mean_absolute_difference_in_changes_between_members_as_percent_of_their_mean_size": 70.5}}}, {"quantity": "the reverse barrier, in eV", "methods_and_checks": ["Plane-wave PAW DFT, with waves that fade out about a cutoff of 510 eV and end at 561, the one k-point (¼, ¼, ¼) and 0.01 eV of Gaussian smearing. A learned potential proposed each route, and r²SCAN and HSE06 each relaxed its ends and its elastic band, unless a member's note says otherwise. The other hybrids are single points on HSE06's path, and the other functionals on r²SCAN's. Each member has its own lowest route, so the partner atoms can differ, as well as what the series changes. A route has a start and an end. Each is this route's own local minimum, with the reactants or the products side by side, and their lowest form can lie well under it. A site alone was relaxed once from the clean stack's structure, with no search for lower forms. Against 10 measured activation energies of H₂'s reaction with dangling bonds and of the H's loss, with zero-point terms, HSE06 was 0.35 eV off on average (16% of their size). That missed our marks, but beat predicting no change between like cases. The others' mean misses were: HISS 0.36 eV (17%), r²SCAN 0.39 eV (18%). At the Si and Ge of a channel, its barriers counted from H₂ in the gas were on average 0.33 eV too low (21%), and its energies to free an H atom 0.48 eV too high (18%). Some of the measured barriers count from H₂ dissolved in the oxide, which could move that first error by 0.1 eV (6%) either way. Those are all in Si, SiGe, SiC or SiO₂, and no other material's, passivant's or step's energy was checked."], "members": [{"member": "HF", "note": "In HSE06 and r²SCAN the program warned that an end may lie above its minimum, which would make the barrier from it too low. In HSE06 the path passes a well of at least 0.27 eV, so it is more than one step, and only one of its tops was climbed. In r²SCAN the path passes a well of at least 0.50 eV, so it is more than one step, and only one of its tops was climbed.", "HSE06": 0.75, "HISS": 1.01, "LC-ωPBE": 1.15, "r²SCAN": 0.62, "r²SCAN+rVV10": 0.61, "RPBE": 0.4}, {"member": "H₂", "note": "In HSE06 and r²SCAN the program warned that the band's barrier is doubtful. In HSE06 and r²SCAN no point of the path is higher than its end, which stands for the top. In r²SCAN the end reacted as it relaxed, so it was relaxed again with H270–H271 held apart, at about a learned potential's distance. It is no minimum, and energies that count from it depend on that distance.", "HSE06": 0.0, "HISS": 0.0, "LC-ωPBE": 0.0, "r²SCAN": 0.0, "r²SCAN+rVV10": 0.0, "RPBE": 0.0}, {"member": "H₂O", "note": "In HSE06 the end reacted as it relaxed, so it was relaxed again with O270–H272 held apart, at about a learned potential's distance. It is no minimum, and energies that count from it depend on that distance. In HSE06 and r²SCAN the program warned that the band's barrier is doubtful. In HSE06 and r²SCAN no point of the path is higher than its end, which stands for the top.", "HSE06": 0.0, "HISS": 0.0, "LC-ωPBE": 0.0, "r²SCAN": 0.0, "r²SCAN+rVV10": 0.0, "RPBE": 0.0}], "agreement": {"margin": 0.05, "all methods": {"on_each_member's_sign": {"agree": 1, "disagree": 0, "too_close_to_tell": 2}, "on_each_pair's_order": {"agree": 2, "disagree": 0, "too_close_to_tell": 1}}, "HISS against HSE06": {"on_each_member's_sign": {"agree": 1, "disagree": 0, "too_close_to_tell": 2}, "on_each_pair's_order": {"agree": 2, "disagree": 0, "too_close_to_tell": 1}, "mean_difference": 0.0867, "mean_absolute_difference_as_percent_of_the_mean_size": 34.7, "mean_absolute_difference_in_changes_between_members_as_percent_of_their_mean_size": 34.7}, "LC-ωPBE against HSE06": {"on_each_member's_sign": {"agree": 1, "disagree": 0, "too_close_to_tell": 2}, "on_each_pair's_order": {"agree": 2, "disagree": 0, "too_close_to_tell": 1}, "mean_difference": 0.133, "mean_absolute_difference_as_percent_of_the_mean_size": 53.3, "mean_absolute_difference_in_changes_between_members_as_percent_of_their_mean_size": 53.3}, "r²SCAN against HSE06": {"on_each_member's_sign": {"agree": 1, "disagree": 0, "too_close_to_tell": 2}, "on_each_pair's_order": {"agree": 2, "disagree": 0, "too_close_to_tell": 1}, "mean_difference": -0.0433, "mean_absolute_difference_as_percent_of_the_mean_size": 17.3, "mean_absolute_difference_in_changes_between_members_as_percent_of_their_mean_size": 17.3}, "r²SCAN+rVV10 against HSE06": {"on_each_member's_sign": {"agree": 1, "disagree": 0, "too_close_to_tell": 2}, "on_each_pair's_order": {"agree": 2, "disagree": 0, "too_close_to_tell": 1}, "mean_difference": -0.0467, "mean_absolute_difference_as_percent_of_the_mean_size": 18.7, "mean_absolute_difference_in_changes_between_members_as_percent_of_their_mean_size": 18.7}, "RPBE against HSE06": {"on_each_member's_sign": {"agree": 1, "disagree": 0, "too_close_to_tell": 2}, "on_each_pair's_order": {"agree": 2, "disagree": 0, "too_close_to_tell": 1}, "mean_difference": -0.117, "mean_absolute_difference_as_percent_of_the_mean_size": 46.7, "mean_absolute_difference_in_changes_between_members_as_percent_of_their_mean_size": 46.7}}}, {"quantity": "the reaction energy, in eV", "methods_and_checks": ["Plane-wave PAW DFT, with waves that fade out about a cutoff of 510 eV and end at 561, the one k-point (¼, ¼, ¼) and 0.01 eV of Gaussian smearing. A learned potential proposed each route, and r²SCAN and HSE06 each relaxed its ends and its elastic band, unless a member's note says otherwise. The other hybrids are single points on HSE06's path, and the other functionals on r²SCAN's. Each member has its own lowest route, so the partner atoms can differ, as well as what the series changes. A route has a start and an end. Each is this route's own local minimum, with the reactants or the products side by side, and their lowest form can lie well under it. A site alone was relaxed once from the clean stack's structure, with no search for lower forms. Against 10 measured activation energies of H₂'s reaction with dangling bonds and of the H's loss, with zero-point terms, HSE06 was 0.35 eV off on average (16% of their size). That missed our marks, but beat predicting no change between like cases. The others' mean misses were: HISS 0.36 eV (17%), r²SCAN 0.39 eV (18%). At the Si and Ge of a channel, its barriers counted from H₂ in the gas were on average 0.33 eV too low (21%), and its energies to free an H atom 0.48 eV too high (18%). Some of the measured barriers count from H₂ dissolved in the oxide, which could move that first error by 0.1 eV (6%) either way. Those are all in Si, SiGe, SiC or SiO₂, and no other material's, passivant's or step's energy was checked."], "members": [{"member": "HF", "note": "In HSE06 and r²SCAN the program warned that an end may lie above its minimum, which would make the barrier from it too low. In HSE06 the path passes a well of at least 0.27 eV, so it is more than one step, and only one of its tops was climbed. In r²SCAN the path passes a well of at least 0.50 eV, so it is more than one step, and only one of its tops was climbed.", "HSE06": 0.9, "HISS": 0.72, "LC-ωPBE": 0.64, "r²SCAN": 0.78, "r²SCAN+rVV10": 0.75, "RPBE": 1.19}, {"member": "H₂", "note": "In HSE06 and r²SCAN the program warned that the band's barrier is doubtful. In HSE06 and r²SCAN no point of the path is higher than its end, which stands for the top. In r²SCAN the end reacted as it relaxed, so it was relaxed again with H270–H271 held apart, at about a learned potential's distance. It is no minimum, and energies that count from it depend on that distance.", "HSE06": 1.2, "HISS": 1.08, "LC-ωPBE": 1.03, "r²SCAN": 1.22, "r²SCAN+rVV10": 1.2, "RPBE": 1.47}], "agreement": {"margin": 0.05, "all methods": {"on_each_member's_sign": {"agree": 2, "disagree": 0}, "on_each_pair's_order": {"agree": 1, "disagree": 0}}, "HISS against HSE06": {"on_each_member's_sign": {"agree": 2, "disagree": 0}, "on_each_pair's_order": {"agree": 1, "disagree": 0}, "mean_difference": -0.15, "mean_absolute_difference_as_percent_of_the_mean_size": 14.3, "mean_absolute_difference_in_changes_between_members_as_percent_of_their_mean_size": 20.0}, "LC-ωPBE against HSE06": {"on_each_member's_sign": {"agree": 2, "disagree": 0}, "on_each_pair's_order": {"agree": 1, "disagree": 0}, "mean_difference": -0.215, "mean_absolute_difference_as_percent_of_the_mean_size": 20.5, "mean_absolute_difference_in_changes_between_members_as_percent_of_their_mean_size": 30.0}, "r²SCAN against HSE06": {"on_each_member's_sign": {"agree": 2, "disagree": 0}, "on_each_pair's_order": {"agree": 1, "disagree": 0}, "mean_difference": -0.05, "mean_absolute_difference_as_percent_of_the_mean_size": 6.7, "mean_absolute_difference_in_changes_between_members_as_percent_of_their_mean_size": 46.7}, "r²SCAN+rVV10 against HSE06": {"on_each_member's_sign": {"agree": 2, "disagree": 0}, "on_each_pair's_order": {"agree": 1, "disagree": 0}, "mean_difference": -0.075, "mean_absolute_difference_as_percent_of_the_mean_size": 7.1, "mean_absolute_difference_in_changes_between_members_as_percent_of_their_mean_size": 50.0}, "RPBE against HSE06": {"on_each_member's_sign": {"agree": 2, "disagree": 0}, "on_each_pair's_order": {"agree": 1, "disagree": 0}, "mean_difference": 0.28, "mean_absolute_difference_as_percent_of_the_mean_size": 26.7, "mean_absolute_difference_in_changes_between_members_as_percent_of_their_mean_size": 6.7}}}, {"quantity": "the top's height over the separated reactants, with the site neutral, any molecule in the gas and any carrier at the band edge of GaN, in eV", "methods_and_checks": ["Plane-wave PAW DFT, with waves that fade out about a cutoff of 510 eV and end at 561, the one k-point (¼, ¼, ¼) and 0.01 eV of Gaussian smearing. A learned potential proposed each route, and r²SCAN and HSE06 each relaxed its ends and its elastic band, unless a member's note says otherwise. The other hybrids are single points on HSE06's path, and the other functionals on r²SCAN's. Each member has its own lowest route, so the partner atoms can differ, as well as what the series changes. A route has a start and an end. Each is this route's own local minimum, with the reactants or the products side by side, and their lowest form can lie well under it. A site alone was relaxed once from the clean stack's structure, with no search for lower forms. Against 10 measured activation energies of H₂'s reaction with dangling bonds and of the H's loss, with zero-point terms, HSE06 was 0.35 eV off on average (16% of their size). That missed our marks, but beat predicting no change between like cases. The others' mean misses were: HISS 0.36 eV (17%), r²SCAN 0.39 eV (18%). At the Si and Ge of a channel, its barriers counted from H₂ in the gas were on average 0.33 eV too low (21%), and its energies to free an H atom 0.48 eV too high (18%). Some of the measured barriers count from H₂ dissolved in the oxide, which could move that first error by 0.1 eV (6%) either way. Those are all in Si, SiGe, SiC or SiO₂, and no other material's, passivant's or step's energy was checked."], "members": [{"member": "HF", "note": "In HSE06 and r²SCAN the program warned that an end may lie above its minimum, which would make the barrier from it too low. In HSE06 the path passes a well of at least 0.27 eV, so it is more than one step, and only one of its tops was climbed. In r²SCAN the path passes a well of at least 0.50 eV, so it is more than one step, and only one of its tops was climbed.", "HSE06": 1.72, "HISS": 1.75, "LC-ωPBE": 1.86, "r²SCAN": 1.3, "r²SCAN+rVV10": 1.1, "RPBE": 1.98}, {"member": "H₂", "note": "In HSE06 and r²SCAN the program warned that the band's barrier is doubtful. In HSE06 and r²SCAN no point of the path is higher than its end, which stands for the top. In r²SCAN the end reacted as it relaxed, so it was relaxed again with H270–H271 held apart, at about a learned potential's distance. It is no minimum, and energies that count from it depend on that distance.", "HSE06": 1.34, "HISS": 1.18, "LC-ωPBE": 1.16, "r²SCAN": 1.3, "r²SCAN+rVV10": 1.18, "RPBE": 1.85}, {"member": "H₂O", "note": "In HSE06 the end reacted as it relaxed, so it was relaxed again with O270–H272 held apart, at about a learned potential's distance. It is no minimum, and energies that count from it depend on that distance. In HSE06 and r²SCAN the program warned that the band's barrier is doubtful. In HSE06 and r²SCAN no point of the path is higher than its end, which stands for the top.", "HSE06": 1.59, "HISS": 1.52, "LC-ωPBE": 1.45, "r²SCAN": 1.25, "r²SCAN+rVV10": 1.01, "RPBE": 2.14}], "agreement": {"margin": 0.05, "all methods": {"on_each_member's_sign": {"agree": 3, "disagree": 0}, "on_each_pair's_order": {"agree": 0, "disagree": 3}}, "HISS against HSE06": {"on_each_member's_sign": {"agree": 3, "disagree": 0}, "on_each_pair's_order": {"agree": 3, "disagree": 0}, "mean_difference": -0.0667, "mean_absolute_difference_as_percent_of_the_mean_size": 5.6, "mean_absolute_difference_in_changes_between_members_as_percent_of_their_mean_size": 50.0}, "LC-ωPBE against HSE06": {"on_each_member's_sign": {"agree": 3, "disagree": 0}, "on_each_pair's_order": {"agree": 3, "disagree": 0}, "mean_difference": -0.06, "mean_absolute_difference_as_percent_of_the_mean_size": 9.9, "mean_absolute_difference_in_changes_between_members_as_percent_of_their_mean_size": 84.2}, "r²SCAN against HSE06": {"on_each_member's_sign": {"agree": 3, "disagree": 0}, "on_each_pair's_order": {"agree": 0, "disagree": 0, "too_close_to_tell": 3}, "mean_difference": -0.267, "mean_absolute_difference_as_percent_of_the_mean_size": 17.2, "mean_absolute_difference_in_changes_between_members_as_percent_of_their_mean_size": 100.0}, "r²SCAN+rVV10 against HSE06": {"on_each_member's_sign": {"agree": 3, "disagree": 0}, "on_each_pair's_order": {"agree": 1, "disagree": 2}, "mean_difference": -0.453, "mean_absolute_difference_as_percent_of_the_mean_size": 29.2, "mean_absolute_difference_in_changes_between_members_as_percent_of_their_mean_size": 121.1}, "RPBE against HSE06": {"on_each_member's_sign": {"agree": 3, "disagree": 0}, "on_each_pair's_order": {"agree": 2, "disagree": 1}, "mean_difference": 0.44, "mean_absolute_difference_as_percent_of_the_mean_size": 28.4, "mean_absolute_difference_in_changes_between_members_as_percent_of_their_mean_size": 76.3}}}, {"quantity": "the reaction energy between the separated reactants and products, in eV", "methods_and_checks": ["Plane-wave PAW DFT, with waves that fade out about a cutoff of 510 eV and end at 561, the one k-point (¼, ¼, ¼) and 0.01 eV of Gaussian smearing. A learned potential proposed each route, and r²SCAN and HSE06 each relaxed its ends and its elastic band, unless a member's note says otherwise. The other hybrids are single points on HSE06's path, and the other functionals on r²SCAN's. Each member has its own lowest route, so the partner atoms can differ, as well as what the series changes. A route has a start and an end. Each is this route's own local minimum, with the reactants or the products side by side, and their lowest form can lie well under it. A site alone was relaxed once from the clean stack's structure, with no search for lower forms. Against 10 measured activation energies of H₂'s reaction with dangling bonds and of the H's loss, with zero-point terms, HSE06 was 0.35 eV off on average (16% of their size). That missed our marks, but beat predicting no change between like cases. The others' mean misses were: HISS 0.36 eV (17%), r²SCAN 0.39 eV (18%). At the Si and Ge of a channel, its barriers counted from H₂ in the gas were on average 0.33 eV too low (21%), and its energies to free an H atom 0.48 eV too high (18%). Some of the measured barriers count from H₂ dissolved in the oxide, which could move that first error by 0.1 eV (6%) either way. Those are all in Si, SiGe, SiC or SiO₂, and no other material's, passivant's or step's energy was checked."], "members": [{"member": "HF", "note": "In HSE06 and r²SCAN the program warned that an end may lie above its minimum, which would make the barrier from it too low. In HSE06 the path passes a well of at least 0.27 eV, so it is more than one step, and only one of its tops was climbed. In r²SCAN the path passes a well of at least 0.50 eV, so it is more than one step, and only one of its tops was climbed.", "HSE06": 0.83, "HISS": 0.62, "LC-ωPBE": 0.58, "r²SCAN": 0.69, "r²SCAN+rVV10": 0.58, "RPBE": 1.29}, {"member": "H₂", "note": "In HSE06 and r²SCAN the program warned that the band's barrier is doubtful. In HSE06 and r²SCAN no point of the path is higher than its end, which stands for the top. In r²SCAN the end reacted as it relaxed, so it was relaxed again with H270–H271 held apart, at about a learned potential's distance. It is no minimum, and energies that count from it depend on that distance.", "HSE06": 1.25, "HISS": 1.1, "LC-ωPBE": 1.05, "r²SCAN": 1.35, "r²SCAN+rVV10": 1.31, "RPBE": 1.62}], "agreement": {"margin": 0.05, "all methods": {"on_each_member's_sign": {"agree": 2, "disagree": 0}, "on_each_pair's_order": {"agree": 1, "disagree": 0}}, "HISS against HSE06": {"on_each_member's_sign": {"agree": 2, "disagree": 0}, "on_each_pair's_order": {"agree": 1, "disagree": 0}, "mean_difference": -0.18, "mean_absolute_difference_as_percent_of_the_mean_size": 17.3, "mean_absolute_difference_in_changes_between_members_as_percent_of_their_mean_size": 14.3}, "LC-ωPBE against HSE06": {"on_each_member's_sign": {"agree": 2, "disagree": 0}, "on_each_pair's_order": {"agree": 1, "disagree": 0}, "mean_difference": -0.225, "mean_absolute_difference_as_percent_of_the_mean_size": 21.6, "mean_absolute_difference_in_changes_between_members_as_percent_of_their_mean_size": 11.9}, "r²SCAN against HSE06": {"on_each_member's_sign": {"agree": 2, "disagree": 0}, "on_each_pair's_order": {"agree": 1, "disagree": 0}, "mean_difference": -0.02, "mean_absolute_difference_as_percent_of_the_mean_size": 11.5, "mean_absolute_difference_in_changes_between_members_as_percent_of_their_mean_size": 57.1}, "r²SCAN+rVV10 against HSE06": {"on_each_member's_sign": {"agree": 2, "disagree": 0}, "on_each_pair's_order": {"agree": 1, "disagree": 0}, "mean_difference": -0.095, "mean_absolute_difference_as_percent_of_the_mean_size": 14.9, "mean_absolute_difference_in_changes_between_members_as_percent_of_their_mean_size": 73.8}, "RPBE against HSE06": {"on_each_member's_sign": {"agree": 2, "disagree": 0}, "on_each_pair's_order": {"agree": 1, "disagree": 0}, "mean_difference": 0.415, "mean_absolute_difference_as_percent_of_the_mean_size": 39.9, "mean_absolute_difference_in_changes_between_members_as_percent_of_their_mean_size": 21.4}}}]}